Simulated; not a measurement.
{"formula": "C8H18Cl2N2O2Zn", "space_group": "P-1", "property": "effective masses", "method": {"name": "r²SCAN+rVV10 without spin–orbit coupling or phonons, as the bare bands' conductivity masses, averaged over each edge's carriers at 300 K", "program": "The DFT code and BoltzTraP2 26.3.1"}, "notes": ["A carrier's mass is the harmonic mean over directions.", "The distance to the next band is the least at one k-point, among the states within 0.1 eV of the edge.", "A density-of-states mass gives the effective density of states at 300 K, and can lie under the conductivity mass where a band isn't parabolic.", "The remaining notes are on the crystal's structure and ground state.", "In a crystal of molecules, the gap in r²SCAN+rVV10 was typically 35 to 45% narrower than by G₀W₀ in our tests."], "caution": "Some of these results are doubtful; see the notes after them.", "values": {"electron_mass_mₑ": 1.7, "electron_masses_by_direction_mₑ": {"at 20° from [1−10]": 1.4, "at 18° from [110]": 1.6, "at 13° from the normal to the ab plane": 2.8}, "electron_density_of_states_mass_mₑ": 1.7, "effective_density_of_conduction_states_at_300_K_per_cm3": 5.5e+19, "conduction_bottom_at": "Γ", "distance_to_the_next_conduction_band_eV": 0.32, "hole_mass_mₑ": 13, "hole_masses_by_direction_mₑ": {"at 15° from [01−1]": 5.8, "at 20° from [111]": 27, "at 14° from [1−10]": 34}, "hole_density_of_states_mass_mₑ": 8.2, "effective_density_of_valence_states_at_300_K_per_cm3": 5.9e+20, "valence_top_at": "Γ", "distance_to_the_next_valence_band_eV": 0.09}, "structure": {"cell": {"a": 8.217, "b": 8.155, "c": 9.388, "alpha": 90.32, "beta": 103.83, "gamma": 100.72}, "sites": [["N", "2i", 0.1449, 0.3503, 0.1562], ["N", "2i", 0.1967, 0.8145, 0.7018], ["H", "2i", -0.0104, 0.7984, 0.5175], ["H", "2i", 0.1028, 0.1457, 0.0064], ["H", "2i", 0.0952, 0.0318, 0.7085], ["H", "2i", 0.1068, 0.6351, 0.5249], ["H", "2i", 0.1669, 0.4317, 0.077], ["H", "2i", 0.1581, 0.0993, 0.1953], ["H", "2i", 0.1659, 0.8396, 0.3338], ["H", "2i", 0.237, 0.5449, 0.3188], ["H", "2i", 0.238, 0.3389, 0.3832], ["H", "2i", 0.2871, 0.0298, 0.8438], ["H", "2i", 0.3163, 0.7845, 0.7217], ["H", "2i", 0.3327, 0.2235, 0.6432], ["H", "2i", 0.3525, 0.8336, 0.4755], ["H", "2i", 0.399, 0.2974, 0.0264], ["H", "2i", 0.4042, 0.0921, 0.0905], ["H", "2i", 0.4531, 0.0609, 0.6564], ["H", "2i", 0.475, 0.5246, 0.2044], ["H", "2i", 0.4633, 0.5196, 0.6075], ["Zn", "2i", 0.1055, 0.6643, 0.8476], ["C", "2i", 0.1177, 0.7694, 0.5439], ["C", "2i", 0.1854, 0.1893, 0.1143], ["C", "2i", 0.2252, 0.8671, 0.4506], ["C", "2i", 0.2209, 0.9976, 0.7289], ["C", "2i", 0.2637, 0.4222, 0.2969], ["C", "2i", 0.3236, 0.0889, 0.629], ["C", "2i", 0.3716, 0.2121, 0.1116], ["C", "2i", 0.4473, 0.4366, 0.2874], ["O", "2i", 0.244, 0.0426, 0.4782], ["O", "2i", 0.4784, 0.2773, 0.2513], ["Cl", "2i", 0.1427, 0.41, 0.7862], ["Cl", "2i", 0.265, 0.7652, 0.0698]], "relaxed_in": "r²SCAN+rVV10", "starting_structure": "a measured one from the Crystallography Open Database"}, "ground_state": {"method": "r²SCAN+rVV10", "program": "dft", "energy_above_hull_meV_per_atom": 162, "magnetic_order": "none"}, "notes_on_the_results": {"notes": ["The remaining notes are on the crystal's structure and ground state.", "Its volume ends 5% smaller than in the measured structure from which it began. The calculation leaves out thermal and zero-point expansion."], "on_the_method": {"known_error": "We have no test on crystals of molecules or on bands as narrow as its holes', whose masses depend strongly on the functional, and whose real carriers often hop as small polarons."}}, "run_times": {"this_property": ["r²SCAN+rVV10 single point with band energies, 5 runs (66 atoms, 18 k-points): from 17 s (bands at 51 k-points) to 60 s (bands at 320 k-points) on 16 vCPUs, summing to 3.1 min.", "BoltzTraP2, band interpolation and Boltzmann transport (66 atoms, 6 bands, 355 irreducible k-points): 7 s on 4 vCPUs (AMD EPYC).", "Together these used 50 vCPU-minutes."]}}